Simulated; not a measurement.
{"formula": "Bi2CuSbO6", "space_group": "P2_1/c", "property": "spin–orbit splittings at the band edges", "method": {"name": "r²SCAN with spin–orbit coupling", "program": "dft", "known_error": "In our tests on 11 semiconductors with no atom heavier than tellurium, r²SCAN's split-off energies were typically 5% under the measured ones (in Carrier and Wei, arXiv:cond-mat/0403409), while its gaps are usually too narrow, and its spin splittings have had only one test against measurement (Sakano et al., arXiv:1205.3005)."}, "notes": ["The bands, and so the gap, were made self-consistent with spin–orbit coupling, with no atom moved.", "The crystal has an inversion, which with time reversal keeps every level twofold, so no band's spins are split.", "Coordinates of k are in the reciprocal axes of the conventional cell.", "The remaining notes are on the crystal's structure and ground state.", "r²SCAN binds monovalent Cu in oxides too weakly against divalent Cu and the metal, by about 0.1 eV for each Cu atom in our test against measurement. So it makes Cu₂O unstable against CuO and Cu, though the real one is stable.", "r²SCAN puts Cu's and Ag's filled d levels too high, so such a compound's gap is typically 0.8 to 1.5 eV too narrow, and can close.", "With spin–orbit coupling a gap in r²SCAN is usually too narrow, so it needn't be nearer the real one than the gap without."], "structure": {"cell": {"a": 5.828, "b": 6.482, "c": 9.003, "beta": 126.53}, "sites": [["Bi", "4e", 0.257, 0.0576, 0.756], ["Cu", "2a", 0, 0, 0], ["Sb", "2d", 0.5, 0, 0.5], ["O", "4e", 0.1549, 0.1194, 0.4582], ["O", "4e", 0.3316, 0.7179, 0.4405], ["O", "4e", 0.362, 0.0478, 0.2347]], "relaxed_in": "r²SCAN", "starting_structure": "a calculated one from the Alexandria database"}, "values": {"r²SCAN_gap_without_the_coupling_eV": 1.81, "r²SCAN_gap_with_the_coupling_eV": 1.43, "valence_top_at": "near k = (0.17, 0, −0.17)", "conduction_bottom_at": "near k = (0.5, 0.38, 0)", "valence_spin_splitting_meV": 0, "valence_spin_splitting_coefficient_α_eV_Å": 0, "conduction_spin_splitting_meV": 0, "conduction_spin_splitting_coefficient_α_eV_Å": 0}, "ground_state": {"method": "r²SCAN", "program": "dft", "energy_above_hull_meV_per_atom": 99, "magnetic_order": "none"}, "notes_on_the_results": {"notes": ["Without the coupling, neither edge is a threefold level that lies clear of the other bands, so no split-off energy is given."]}, "run_times": {"this_property": ["r²SCAN+SOC single point with band energies (20 atoms, 36 k-points, with a search for the band edges over many further k-points): 20 s on 16 vCPUs (AMD EPYC)."]}}